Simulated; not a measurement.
{"formula": "La2FeIr4Ge3", "space_group": "P-4m2", "property": "altermagnetism and spin splitting", "method": {"name": "r²SCAN", "program": "dft", "known_error": "Its classing of a given order agreed with a second analysis for all 137 antiferromagnets in our tests, so it is as sure as the calculated order and structure."}, "notes": ["In the calculated order, spins are opposed in all of the Fe–Fe pairs at 4.24 Å and in none at 5.99 Å. The real crystal's pattern can be another.", "The values leave out spin–orbit coupling.", "The remaining notes are on the crystal's structure and ground state.", "r²SCAN puts the magnetic metals Cr, Fe and Co too low in energy beside many of their compounds, so one that has been made can seem unstable, most of all where that element is among its competing phases.", "r²SCAN can give a metal moments that are too large, or that the real one lacks, and can choose the wrong order."], "values": {"is_altermagnet": false, "largest_spin_moment_within_a_sphere_μB": 3.04}, "structure": {"cell": {"a": 4.238, "c": 10.297}, "sites": [["La", "2g", 0, 0.5, 0.2477], ["Fe", "1a", 0, 0, 0], ["Ir", "1c", 0.5, 0.5, 0.5], ["Ir", "1d", 0, 0, 0.5], ["Ir", "2g", 0, 0.5, 0.8714], ["Ge", "1b", 0.5, 0.5, 0], ["Ge", "2g", 0, 0.5, 0.6294]], "relaxed_in": "r²SCAN", "starting_structure": "a calculated one from the Alexandria database"}, "ground_state": {"method": "r²SCAN", "program": "dft", "energy_above_hull_meV_per_atom": 10, "magnetic_order": "antiferromagnetic"}, "notes_on_the_results": {"notes": ["It isn't an altermagnet, since a translation takes one spin's atoms to the other's, which makes the two spins' bands the same at every k-point. None of the orders that were searched is one."]}}